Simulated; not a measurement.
{"formula": "BiInSnCl6", "space_group": "P-31c", "property": "electric field gradients and quadrupole couplings", "method": {"name": "r²SCAN+rVV10", "program": "dft", "known_error": "In our tests on 74 crystals, 83 quadrupole couplings of various elements lay typically 10% from the measured ones, and within 25% four times in five, though small ones can be far off."}, "notes": ["The gradients are for atoms at rest. Vzz is the tensor's principal value of largest size. A coupling is the size of eQVzz/h, for the isotope's tabulated quadrupole moment Q (Stone, IAEA, INDC(NDS)-0833, 2021, and for Bi arXiv:2503.19488). The gradients are calculated with harder PAW data than usual, which can change the gradients at elements other than Bi by about a tenth.", "Spin–orbit coupling is left out, which can move the gradients at and beside Bi, In and Sn. In our tests it moved some heavy elements' by next to nothing, and Bi's in Bi₂Se₃ by over half.", "The remaining notes are on the crystal's structure and ground state.", "Without spin–orbit coupling, the gap in r²SCAN+rVV10 of a compound of Pb, Bi or Po can be far wider than the real one, as it is in PbTe and Bi₂Te₃.", "With spin–orbit coupling a gap in r²SCAN+rVV10 is usually too narrow, so it needn't be nearer the real one than the gap without."], "values": {"sites": {"Bi": {"Vzz_1e21_V_per_m2": 2.47, "asymmetry": 0.0, "Vzz_axis": "along c", "isotope": "209Bi", "quadrupole_coupling_size_MHz": 25.2, "highest_NQR_line_MHz": 4.19}, "In": {"Vzz_1e21_V_per_m2": 0.71, "asymmetry": 0.0, "isotope": "115In", "quadrupole_coupling_size_MHz": 13.2, "highest_NQR_line_MHz": 2.19}, "Sn": {"Vzz_1e21_V_per_m2": 1.82, "asymmetry": 0.0}, "Cl": {"Vzz_1e21_V_per_m2": -8.11, "asymmetry": 0.76, "isotope": "35Cl", "quadrupole_coupling_size_MHz": 16.0, "highest_NQR_line_MHz": 8.74}}}, "structure": {"cell": {"a": 7.22, "c": 12.954}, "sites": [["Bi", "2c", "1/3", "2/3", 0.25], ["In", "2b", 0, 0, 0], ["Sn", "2d", "2/3", "1/3", 0.25], ["Cl", "12i", 0.013, 0.3718, 0.1287]], "relaxed_in": "r²SCAN+rVV10", "starting_structure": "a calculated one from the Alexandria database"}, "ground_state": {"method": "r²SCAN+rVV10", "program": "dft", "energy_above_hull_meV_per_atom": 111, "magnetic_order": "none"}, "notes_on_the_results": {"notes": ["By Löwdin's projections, Bi's p orbital along the axis of Vzz holds 0.59 electrons, and the two across it 0.61 each on average. These counts move charge from anions to cations, so they compare only between sites with like neighbours, and to about 0.03 electron. In our tests an imbalance of under 0.2 electron followed the gradient poorly."]}, "run_times": {"this_property": ["r²SCAN+rVV10 single point with electric field gradients (18 atoms, 75 k-points, 800 eV cutoff): 29 s on 16 vCPUs (Intel Xeon).", "r²SCAN+rVV10 single point (18 atoms, 75 k-points): 14 s on 16 vCPUs (Intel Xeon).", "Together these used 11 vCPU-minutes."]}}